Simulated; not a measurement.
{"formula": "OsF6", "space_group": "Pnma", "property": "a calculation that gave no result", "of": {"calculation": "magnetocrystalline anisotropy", "settings": {"functional": "r2SCAN", "self-consistent": false}}, "method": {"name": "magnetocrystalline anisotropy, for the crystal as relaxed in r²SCAN+rVV10", "program": "dft"}, "notes": ["The remaining notes are on the crystal's structure and ground state.", "Without a U, the gap in r²SCAN+rVV10 of a compound with moments on an open d shell can be several times too narrow.", "The magnetic orders were compared without spin–orbit coupling, which is strong on Os, and can change which is lowest.", "r²SCAN+rVV10 can choose the wrong magnetic order, or give one to a crystal that really has none."], "caution": "The crystal's structure or ground state is in some doubt; see the notes after the results.", "structure": {"cell": {"a": 9.132, "b": 8.38, "c": 4.82}, "sites": [["Os", "4c", 0.1275, 0.25, 0.0869], ["F", "4c", 0.0079, 0.25, 0.7777], ["F", "4c", 0.247, 0.25, 0.3967], ["F", "8d", 0.0117, 0.0947, 0.242], ["F", "8d", 0.2437, 0.0948, 0.9334]], "relaxed_in": "r²SCAN+rVV10", "starting_structure": "a measured one from the Crystallography Open Database"}, "ground_state": {"method": "r²SCAN+rVV10", "program": "dft", "energy_above_hull_meV_per_atom": 0, "magnetic_order": "antiferromagnetic"}, "notes_on_the_results": {"notes": ["The anisotropy is not settled, since second variation couldn't be solved, and self-consistent runs alone aren't made for an order of so low a symmetry. The finest k-mesh has 30 points, with a smearing of 0.05 eV.", "The remaining notes are on the crystal's structure and ground state.", "Its volume ends 7% smaller than in the measured structure from which it began. The calculation leaves out thermal and zero-point expansion.", "In its magnetic order, a distortion shifts atoms by up to 0.03 Å, which is averaged out in the structure that is given.", "The ground state's band edges weren't searched for again with spin–orbit coupling, so its gap with that may be too wide."]}, "run_times": {"this_calculation": ["r²SCAN single point with force-theorem magnetic anisotropy, stopped by an error (56 atoms, 30 k-points, spin-polarised): 5.0 min on 16 vCPUs (Intel Xeon).", "r²SCAN single point (56 atoms, 30 k-points, spin-polarised): 2.9 min on 16 vCPUs (Intel Xeon).", "pymatgen, Ewald sums of magnetic dipoles: 1 s on 4 vCPUs (Intel Xeon).", "Together these used 2.1 vCPU-hours."]}}